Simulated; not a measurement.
{"formula": "RbH2Cl", "space_group": "Pmmn", "property": "effective masses", "method": {"name": "r²SCAN+rVV10 without spin–orbit coupling or phonons, as the bare bands' conductivity masses, averaged over each edge's carriers at 300 K", "program": "The DFT code and BoltzTraP2 26.3.1", "known_error": "We have no test on bands as narrow as its holes', whose masses depend strongly on the functional, and whose real carriers often hop as small polarons, while in our tests the electrons' masses of 12 semiconductors were 8% off HSE06's."}, "notes": ["A carrier's mass is the harmonic mean over directions.", "The distance to the next band is the least at one k-point, among the states within 0.1 eV of the edge.", "Coordinates of k are in the reciprocal axes of the conventional cell.", "The remaining notes are on the crystal's structure and ground state.", "The gap in r²SCAN+rVV10 is typically 20 to 30% too narrow, by our tests."], "caution": "The crystal's structure or ground state is in some doubt; see the notes after the results.", "structure": {"origin_choice": 2, "cell": {"a": 4.568, "b": 4.628, "c": 8.141}, "sites": [["Rb", "2a", 0.25, 0.25, 0.202], ["H", "4e", 0.25, 0.6694, 0.5295], ["Cl", "2a", 0.25, 0.25, 0.8051]], "relaxed_in": "r²SCAN+rVV10", "starting_structure": "a calculated one from the Open Quantum Materials Database"}, "values": {"electron_mass_mₑ": 0.86, "electron_masses_by_direction_mₑ": {"along c": 0.69, "along b": 0.88, "along a": 1.1}, "electron_density_of_states_mass_mₑ": 1.4, "effective_density_of_conduction_states_at_300_K_per_cm3": 4e+19, "conduction_bottom_at": "zone-boundary point k = (0.5, 0.5, 0)", "distance_to_the_next_conduction_band_eV": 0.0, "hole_mass_mₑ": 4.9, "hole_masses_by_direction_mₑ": {"along b": 3.5, "along a": 4.2, "along c": 12}, "hole_density_of_states_mass_mₑ": 8.8, "effective_density_of_valence_states_at_300_K_per_cm3": 6.5e+20, "valence_top_at": "zone-boundary point k = (0, 0, 0.5)", "distance_to_the_next_valence_band_eV": 0.0}, "ground_state": {"method": "r²SCAN+rVV10", "program": "dft", "energy_above_hull_meV_per_atom": 31, "magnetic_order": "none"}, "notes_on_the_results": {"notes": ["Two bands meet at the conduction bottom, to within 5 meV.", "The remaining notes are on the crystal's structure and ground state.", "The crystal's strongest bonds, judged by their lengths, formed layers before its relaxation, and now form a three-dimensional network."]}, "run_times": {"this_property": ["r²SCAN+rVV10 single point with band energies, 2 runs (8 atoms, 75 k-points): 7 s (bands at 6 k-points) and 10 s (bands at 64 k-points) on 4 vCPUs (Intel Xeon).", "r²SCAN+rVV10 single point with band energies, 4 runs (8 atoms, 75 k-points): from 7 s (bands at 255 k-points) to 14 s (bands at 320 k-points) on 16 vCPUs (Intel Xeon), summing to 37 s.", "BoltzTraP2, band interpolation and Boltzmann transport (8 atoms, 8 bands, 563 irreducible k-points): 18 s on 4 vCPUs (Intel Xeon).", "Together these used 12 vCPU-minutes."]}}